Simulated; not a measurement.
{"formula": "ZrTi4Cu", "space_group": "P4/mmm", "property": "Bader charges", "method": {"name": "r²SCAN, with Bader's analysis of the density", "program": "our DFT code", "known_error": "In our tests on over 100 crystals, our DFT code's and VASP's mean charges of an element differed by 0.01 e in the median, and by about 0.3 e at most, in perchlorates, where our DFT code's match a calculation with all the electrons."}, "notes": ["A Bader charge is not an oxidation state: in a salt it's usually smaller, and in an alloy it also counts how the atoms share the space.", "Our own script averages the atoms' charges, and gives any maximum of the density on a bond between two like atoms of a non-metal or metalloid to those atoms.", "Electrons between the atoms, as in an electride, count as an atom's unless the density has a maximum there."], "caution": "Some of these results are doubtful; see the notes after them.", "values": {"mean_charges_e": {"Zr": -0.14, "Ti": null, "Cu": -1.22}, "mean_basin_volumes_Å3": {"Zr": 22.7, "Ti": 15.1, "Cu": 18.3}, "electrons_outside_the_atoms_per_formula_unit": null}, "structure": {"cell": {"a": 2.934, "c": 12.011}, "sites": [["Zr", "1a", 0, 0, 0], ["Ti", "2g", 0, 0, 0.3569], ["Ti", "2h", 0.5, 0.5, 0.1977], ["Cu", "1d", 0.5, 0.5, 0.5]], "relaxed_in": "r²SCAN", "starting_structure": "a calculated one from the Alexandria database"}, "ground_state": {"method": "r²SCAN", "program": "our DFT code", "energy_above_hull_meV_per_atom": 57, "magnetic_order": "none"}, "notes_on_the_results": {"notes": ["The density has maxima away from the nuclei, whose 0.46 electrons per formula unit belong to no atom.", "Some are so faint that a small change of the density could remove them. Ti has +0.45 e with them and about +0.34 without, so its charge is not settled.", "The basins leave out 2% of the cell, where the density is under 0.001 electrons per bohr³ or belongs to no atom."]}, "run_times": {"this_property": ["Our DFT code, r²SCAN single point with Bader charges (6 atoms, 864 k-points): 27 s on 4 vCPUs (AMD EPYC)."]}}